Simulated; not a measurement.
{"formula": "MgAg3", "space_group": "I4/mmm", "property": "optical response and colour of a metal", "method": {"name": "r²SCAN", "program": "dft", "known_error": "In our tests on 21 metals, its reflectance near 633 nm missed the measured one by 4 percentage points in the median, but by 19 to 28 in copper, TiN and AuAl₂, and in an earlier test by 38 in VN."}, "notes": ["The spectrum is that of independent particles, without local fields or spin–orbit coupling. The free electrons' damping isn't calculated, but taken as 0.1 eV. The transitions between bands are smeared by 0.1 eV, and their lifetimes, which would smooth peaks and dips, are left out.", "A reflectance is a flat surface's at normal incidence, and the colour is that of its mirror reflection in daylight. They and ε are means over polarisations. The film is free-standing and has that mean ε, and the sunlight is AM1.5G. The sphere is far smaller than the wavelength, and a value for a range is a mean over photon energy. The dip is the lowest clear local minimum from 390 to 750 nm, and its place is only rough.", "r²SCAN puts the filled d bands of Ag too high, so any transitions from them begin too low, in a true metal by some tenths of an eV.", "The lowest plasmon is taken as the first energy at which ε₁ rises through zero with an ε₂ under 2, or under 5 if that zero is sharp. The strongest peak of energy loss can lie far higher."], "values": {"unscreened_plasma_energy_of_free_electrons_eV": 8.85, "least_unscreened_plasma_energy_over_polarisations_eV": 8.76, "polarisation_of_plasmon_and_onset": "none, as they are those of the mean ε", "lowest_plasmon_eV": 7.26, "interband_onset_eV": null, "reflectance_percent": {"450 nm": 49, "550 nm": 92, "633 nm": 95, "650 nm": 95}, "permittivity_at_633_nm": {"ε1": -17, "ε2": 1.8}, "dip_in_reflectance": {"wavelength_nm": 460, "reflectance_percent": 49}, "interband_ε2": {"0.5 eV": 40, "0.75 eV": 14, "1 eV": 5.2, "1.25 eV": 2.7, "1.5 eV": 1.6, "2 eV": 0.74, "3 eV": 7.0, "5 eV": 3.5}, "plasmonic_quality_−ε1/ε2_at_633_nm": 9.3, "colour_CIELAB": {"L*": 96, "a*": -6, "b*": 30, "C*": 31}, "sunlight_absorbed_by_an_opaque_piece_percent": 12, "daylight_through_a_10_nm_film_percent": 60, "width_of_hyperbolic_range_eV": 0.0, "absorption_of_a_small_sphere_in_water_um2_per_um3": {"400 to 700 nm": 31, "700 to 1350 nm": 0.56}, "mean_interband_ε2_from_800_to_2500_nm": 10}, "structure": {"cell": {"a": 4.123, "c": 8.214}, "sites": [["Mg", "2a", 0, 0, 0], ["Ag", "2b", 0, 0, 0.5], ["Ag", "4d", 0, 0.5, 0.25]], "relaxed_in": "r²SCAN", "starting_structure": "a calculated one from the Materials Project"}, "ground_state": {"method": "r²SCAN", "program": "dft", "energy_above_hull_meV_per_atom": 0, "magnetic_order": "none"}, "notes_on_the_results": {"notes": ["The free electrons' plasma energy is 8.85 eV (8.8 across c and 9.0 along c). With the transitions between bands, the lowest plasmon lies at 7.26 eV, where the mean ε₁ rises through zero and ε₂, with the free electrons' part, is 1.7. By axis, the lowest plasmons are: 7.24 eV across c and 7.28 eV along c.", "Up to 8 eV, the mean ε₂ of the transitions between bands has a local peak of 7.0 at 3.0 eV. It is already over 1 at 0.3 eV, the lowest energy that is looked at, so no onset is given. But it falls under 1 higher up. Counting only energies below 5 eV, it stays there longest from 1.79 eV, and that stretch ends at 2.36 eV. A clear window, in which it stays under 1 just above the plasmon, is looked for only where the plasmon lies under 5 eV.", "Between 0.5 and 5 eV, a small sphere of it in water absorbs with its most prominent peak at 2.53 eV, where its cross-section for each volume is 87 μm² per μm³ and ε is −4.5 + 2.3i. By 5 eV that cross-section has risen further, to 116. The sphere's plasmon needs ε₁ near −3.5 and a small ε₂."]}, "run_times": {"this_property": ["r²SCAN single point with independent-particle optics (4 atoms, 864 k-points, 57 bands, k·p interpolation between the k-points): 50 s on 4 vCPUs (Intel Xeon)."]}}